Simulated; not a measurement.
{"formula": "Ba(IO3)2·H2O", "space_group": "C2/c", "property": "the thermal expansion, the Grüneisen parameter, and the volume and bulk modulus when warm", "method": {"name": "quasi-harmonic phonons, starting from the crystal as relaxed in r²SCAN", "program": "The DFT code; the learned potential PET-OMAD; the learned potential PET-MAD; the learned potential PET-OMat", "settings": {"functional": "r2SCAN", "axes": false}, "run_in": "r²SCAN", "in_general": "Phonons at a few wavevectors are calculated with the crystal pulled and pushed, after relaxing it in the chosen functional. Grüneisen's relation gives the expansion, at the volume of 0 K. Further anharmonicity and magnetic disorder are left out. For 50 simple crystals at 300 K, PBEsol and r²SCAN were typically 5–10% off measurement, and one time in ten a quarter off (Adachi, 2009; Corruccini and Gniewek, 1961; others). The DFT code gives the forces and stresses. Our own scripts take the compliance and the phonons by finite differences, and sum over the modes. Learned potentials, on structures that they relaxed, usually guide the choice of wavevectors and swelling."}, "structure": {"cell": {"a": 13.22, "b": 8.024, "c": 9.031, "beta": 131.3}, "sites": [["Ba", "4e", 0, 0.14, 0.25], ["H", "8f", 0.033, 0.2647, 0.8625], ["I", "8f", 0.1861, 0.4641, 0.6961], ["O", "4e", 0, 0.8045, 0.25], ["O", "8f", 0.0871, 0.3444, 0.0926], ["O", "8f", 0.1467, 0.0493, 0.6335], ["O", "8f", 0.1847, 0.4076, 0.5007]], "relaxed_in": "r²SCAN", "starting_structure": "a measured one from the Crystallography Open Database"}, "values": {"mean_linear_thermal_expansion_at_300_K_by_r²SCAN_in_10⁻⁶/K": null, "mean_linear_thermal_expansion_from_300_to_1000_K_by_r²SCAN_in_10⁻⁶/K": null, "mean_Grüneisen_parameter_at_300_K_by_r²SCAN": null, "thermal_pressure_coefficient_at_300_K_by_r²SCAN_in_MPa/K": null, "Reuss_bulk_modulus_at_300_K_by_r²SCAN_in_GPa": null, "heat_capacity_at_constant_pressure_at_300_K_by_r²SCAN_in_J/(K·mol_of_atoms)": null, "volume_at_300_K_with_vibrations_by_r²SCAN_in_Å³_per_atom": null, "mean_linear_thermal_expansion_at_300_K_in_the_full_quasi-harmonic_approximation_by_r²SCAN_in_10⁻⁶/K": null, "share_of_the_positive_part_of_the_expansion_at_300_K_that_modes_with_a_negative_Grüneisen_parameter_cancel_by_r²SCAN_in_%": null}, "notes_on_the_results": {"notes": ["Thermal expansion, quasi-harmonic to first order, in the DFT code with r²SCAN. The expansion isn't settled, since at the volume that the crystal has at rest there is an imaginary mode of 17i cm⁻¹ at q = (0, 0, 1/2), which has 75% of its kinetic energy on O. The energy's lowest curvature along any of the modes is −0.018 eV/Å², which here the atoms' finite shifts or the k-points could feign, so whether the crystal is unstable isn't known. Here q is in the reciprocal axes of the conventional cell."]}, "run_times": {"this_calculation": ["The learned potential PET-OMAD, relaxation, and quasi-harmonic phonons in supercells (24-atom unit cell): 2.4 min on 4 vCPUs (AMD EPYC).", "The learned potential PET-MAD, relaxation, and quasi-harmonic phonons in supercells (24-atom unit cell): 4.0 min on 4 vCPUs (AMD EPYC).", "The learned potential PET-OMat, relaxation, and quasi-harmonic phonons in supercells (24-atom unit cell): 2.5 min on 4 vCPUs (AMD EPYC).", "The learned potential PET-MAD, search for soft phonons and shears in small supercells, with nothing relaxed (24-atom unit cell, 6 irreducible q-points): 1.9 min on 4 vCPUs (AMD EPYC).", "The learned potential PET-OMat, search for soft phonons and shears in small supercells, with nothing relaxed (24-atom unit cell, 6 irreducible q-points): 78 s on 4 vCPUs (AMD EPYC).", "r²SCAN single point, 89 runs: from 4 s (24 atoms, 4×4×4 k-mesh) to 32 s (48 atoms, 18 k-points) on 16 vCPUs, summing to 18 min.", "Together these used 5.5 vCPU-hours."]}}